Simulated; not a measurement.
{"formula": "Zr2Cu3Ga4", "space_group": "Cmce", "property": "plasma frequency and Fermi velocity", "method": {"name": "r²SCAN", "program": "The DFT code and BoltzTraP2 26.3.1", "known_error": "In our tests on 28 metals, its plasma frequencies missed the measured ones by 13% in the median and were mostly too high, most of all in the magnets Fe and FeSn, at 1.7 and 2.6 times the measured."}, "notes": ["BoltzTraP2 interpolated the bands from 910 irreducible k-points. The sums over the Fermi surface are at 300 K, without spin–orbit coupling. The plasma frequency is Drude's, unscreened. All electrons are taken to have one mean free path λ, which isn't calculated. Correlations that make electrons heavier are left out."], "values": {"plasma_frequency_eV": 3.59, "rms_fermi_velocity_1e5_m_per_s": 4.88, "resistivity_times_mean_free_path_1e-16_ohm_m2": 19.8, "lowest_plasma_frequency_eV": 3.0, "highest_plasma_frequency_eV": 4.23, "resistivity_times_mean_free_path_along_best_axis_1e-16_ohm_m2": 14.5, "resistivity_times_mean_free_path_along_worst_axis_1e-16_ohm_m2": 29.6}, "structure": {"cell": {"a": 5.372, "b": 14.33, "c": 7.201}, "sites": [["Zr", "8f", 0, 0.1026, 0.3985], ["Cu", "4a", 0, 0, 0], ["Cu", "8e", 0.25, 0.2655, 0.25], ["Ga", "8e", 0.25, 0.4371, 0.25], ["Ga", "8f", 0, 0.1767, 0.0194]], "relaxed_in": "r²SCAN", "starting_structure": "a calculated one from the Alexandria database"}, "ground_state": {"method": "r²SCAN", "program": "dft", "energy_above_hull_meV_per_atom": 7, "magnetic_order": "none"}, "notes_on_the_results": {"notes": ["The plasma frequency is 4.23 eV along c, 3.42 along a and 3.00 along b, with a root mean square of 3.59. On their own k-mesh, these sums have 0.32 states per eV and atom at the Fermi level.", "The resistivity times λ is 14.5 × 10⁻¹⁶ Ω m² along c, 20.5 along a and 29.6 along b, with a harmonic mean of 19.8."]}, "run_times": {"this_property": ["r²SCAN single point with band energies, 8 runs (18 atoms, 160 k-points): from 17 s (bands at 136 k-points) to 48 s (bands at 320 k-points) on 16 vCPUs (AMD EPYC), summing to 4.7 min.", "BoltzTraP2, band interpolation and Boltzmann transport, 4 runs (18 atoms, 8 bands): from 3 s (136 irreducible k-points) to 7 s (910 irreducible k-points) on 4 vCPUs (AMD EPYC), summing to 20 s.", "Together these used 77 vCPU-minutes."]}}